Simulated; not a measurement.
{"material": "amorphous In₂ZnO₄", "nominal_atomic_percent": {"In": 28.57, "O": 57.14, "Zn": 14.29}, "how_its_cells_were_made": "The learned potential PET-MAD-S 1.6 cooled 6 melts of about 98 atoms (starting temperature 3000 to 3400 K) at 67 to 200 K/ps, with its pressure corrected to DFT's, to 45% of their starting temperature, and then to 300 K in a few ps. VASP, in r²SCAN+rVV10 without spin, then relaxed each glass's atoms and volume at 0 K. Springs kept the hot anions from pairing. So fast a quench leaves more disorder than a real glass has, and the composition may really crystallise or unmix.", "cell": "Number 2 of 6. One cell's values scatter about the glass's.", "atoms_in_the_cell": {"In": 28, "O": 56, "Zn": 14}, "structure": {"method": "A learned potential's quench, last relaxed in r²SCAN+rVV10 by our DFT code.", "cubic_cell_side_angstrom": 10.864, "positions_angstrom": {"In": [[8.99, 8.61, 5.77], [0.29, 10.7, 3.71], [9.57, 0.86, 6.84], [1.61, 8.41, 9.15], [4.87, 10.26, 3.22], [8.07, 10.1, 1.88], [3.62, 7.75, 6.26], [5.56, 2.28, 7.91], [1.87, 5.3, 0.96], [9.22, 4.58, 1.2], [2.67, 10.64, 0.61], [9.08, 6.24, 8.82], [10.39, 3.3, 4.77], [4.24, 7.73, 0.63], [8.78, 9.3, 9.53], [0.38, 1.93, 1.24], [5.79, 10.29, 10.41], [5.91, 2.23, 1.58], [6.29, 4.74, 10.3], [2.48, 7.84, 3.33], [6.19, 7.25, 8.23], [3.46, 5.5, 8.75], [5.47, 2.26, 4.6], [2.15, 2.49, 6.26], [3.37, 2.83, 10.66], [0.66, 6.09, 6.41], [0.15, 8.07, 0.8], [8.59, 1.84, 9.88]], "O": [[4.74, 3.69, 9.19], [2.17, 7.18, 10.81], [2.1, 7.04, 5.14], [1.12, 4.24, 5.7], [5.85, 6.92, 1.76], [8.96, 8.55, 0.87], [7.8, 0.13, 10.74], [6.86, 8.52, 9.8], [3.35, 9.21, 2.01], [3.64, 3.34, 4.83], [10.36, 7.82, 9.49], [6.04, 3.41, 6.24], [1.95, 10.02, 7.9], [10.48, 10.13, 5.56], [4.43, 8.48, 4.35], [5.99, 9.59, 1.56], [9.78, 0.53, 2.23], [2.06, 3.3, 1.59], [4.37, 1.43, 2.96], [9.77, 0.18, 8.86], [7.96, 10.32, 6.54], [7.72, 8.93, 3.96], [1.1, 1.76, 4.57], [0.44, 2.06, 7.6], [3.24, 6.23, 2.22], [3.84, 9.42, 10.12], [3.56, 1.65, 7.45], [5.62, 0.31, 8.48], [6.78, 3.3, 3.26], [8.45, 6.0, 2.67], [1.68, 0.62, 2.3], [4.87, 4.05, 1.02], [0.47, 8.51, 2.9], [10.09, 6.98, 5.22], [2.07, 4.36, 9.81], [8.82, 4.49, 5.41], [10.51, 5.09, 8.01], [8.18, 5.79, 10.72], [10.19, 3.07, 10.59], [7.18, 5.29, 8.34], [8.97, 1.64, 4.98], [1.78, 1.44, 10.39], [5.61, 0.23, 5.16], [4.94, 8.78, 7.4], [10.86, 6.01, 1.5], [10.03, 3.26, 2.62], [7.88, 2.31, 7.99], [4.61, 1.15, 0.24], [7.46, 3.11, 0.34], [4.62, 6.04, 7.05], [4.94, 6.43, 9.89], [7.06, 0.78, 2.86], [0.91, 9.75, 10.7], [2.15, 6.9, 7.8], [8.25, 7.8, 7.61], [5.76, 5.79, 4.26]], "Zn": [[7.62, 7.19, 1.14], [8.5, 2.09, 3.06], [0.4, 3.57, 8.92], [7.54, 4.96, 4.08], [6.18, 7.64, 3.67], [6.09, 10.19, 6.84], [3.72, 10.62, 8.18], [4.72, 4.81, 5.59], [7.58, 0.06, 4.69], [10.07, 6.88, 3.32], [2.61, 2.32, 3.26], [0.9, 0.5, 8.88], [4.96, 5.28, 2.53], [7.85, 4.0, 6.95]]}}, "density": {"method": "The volume that VASP's r²SCAN+rVV10 gave after the learned potential's quench.", "known_error": "It was 4% from the measured density (root mean square) in 45 oxide glasses and dense films.", "g_per_cm3": 6.51}, "thermal_conductivity": {"method": "Calculated by the harmonic theory of Allen and Feldman, in r²SCAN+rVV10 without spin, by our plane-wave PAW DFT code. That relaxed the cell's atoms again at its volume, to 0.003 eV/Å, and found its force constants by perturbation theory, at 500 eV and Γ. They were interpolated to 4×4×4 wavevectors, with the long-ranged forces of the Born charges. A mode's diffusivity sums its couplings to the others by the heat flux, and we gave that sum's delta function a Gaussian's standard deviation of 0.98 meV, which is four spacings of the lower half of the modes. The modes have Bose–Einstein statistics, and the structure is frozen at every temperature. Anharmonicity, the long free paths of sound waves, any electrons' heat and a film's interfaces are left out.", "known_error": "It usually reads low, and it failed its check on films. For about 55 bulk oxide glasses at room temperature, it gave a median 0.8 of the measured value, and 0.65 to 1.1 for eight in ten. About a quarter of those were measured as diffusivities, which we multiplied by our own heat capacities. For 19 oxide and nitride films the median was 0.8 too, but that range was 0.5 to 1.6, and it predicted the changes between one laboratory's films no better than assuming none. In–Zn and In–Ga–Zn oxides read 0.45 to 0.75, and no oxide of Hf or Zr could be checked. Other temperatures are nearly unchecked, and the cold values can be much lower still, as Si₃N₄'s was at 100 K.", "at_300_k_w_per_m_k": 0.816, "along_x_y_and_z_at_300_k_w_per_m_k": [0.841, 0.829, 0.778], "by_temperature_w_per_m_k": {"100 K": 0.467, "150 K": 0.609, "200 K": 0.707, "250 K": 0.772, "300 K": 0.816, "400 K": 0.869, "500 K": 0.896, "600 K": 0.913}}, "dielectric_response": {"method": "Perturbation theory in r²SCAN+rVV10 by our DFT code, on a shifted 2×2×2 mesh, with the ions' part from the harmonic modes at Γ. One soft mode can dominate that part in a cell.", "known_error": "These weren't themselves checked against measurements. In 356 oxide cells both constants were a median 2% above those of a method in VASP, whose static constant erred by about 25% against measured oxides. That one was 1.6 to 1.8 times too high for five of nine films with much La or Zr, and only 0.4 to 0.6 of the four highest measured constants, those of Nb₂O₅, SrTa₂O₆, LaLuO₃ and a bismuth borate.", "electronic_dielectric_constant": 4.54, "static_dielectric_constant": 14.3, "mean_born_charges_e": {"In": 3.19, "O": -2.13, "Zn": 2.14}}, "notes_on_the_results": {"remarks": ["2 of the 6 melts showed Bragg peaks at first, and ended amorphous only when cooled again, faster."]}, "run_times": ["r²SCAN+rVV10 relaxation, perturbation theory with a field and Allen–Feldman sums in our DFT code (98 atoms): 749 s on 16 vCPUs (AMD EPYC)."]}